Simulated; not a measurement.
{"formula": "LaMg4Ga2", "space_group": "P4_2/mnm", "property": "orbital make-up of the electronic states", "method": {"name": "r²SCAN, with Löwdin's projections of the states", "program": "our DFT code", "known_error": "In our tests on 61 crystals, our DFT code and VASP agreed within 0.05 eV on a centre and 1 point on a share nine times in ten, but another choice of orbitals often changes a share by 10 to 60% of itself, and typically moves a centre by 0.1 eV, or by 0.3 for an early metal's d and 0.7 for a metal's p."}, "notes": ["Our DFT code projects the states on free atoms' orbitals, made orthogonal by Löwdin's method, and our own script averages over energy, so counts and shares are approximate.", "A shell's centre is the mean energy of the middle 80% of its filled states, over all its element's atoms, and its marks are the means around their 10% and 90% points. Its count includes its share of the bonds, so a formally empty shell has one too.", "Energies are from the Fermi level, and states are counted down to −12 eV, or −17 for La 5d, Ga 4s and Ga 4p. A shell may have gaps between its marks, so its centre is a mean and needn't be a level. Weight in a distant band can pull a mark far out, and the centre too.", "Densities of states are of both spins, and are converged to about 5%, except beside narrow peaks and in dips. Those at the Fermi level are averaged over about 0.1 eV, so beside a steep edge they take in its tail.", "The rest of the states lies in shells that aren't named, such as most elements' outer s, or in no orbital, as between the atoms. Most metals' empty p shells aren't projected on, so their neighbours' counts and shares take in part of that weight.", "The d shell of La is wide enough to take in part of the neighbours' states, so its weight in the filled states and at the Fermi level can be too high.", "The f shell of La is empty in the free atom, so its count is mixed in from other states, and its weight in the filled states and at the Fermi level depends much on the projection."], "caution": "The crystal's structure or ground state is in some doubt; see the notes after the results.", "values": {"filled_shells": {"La 5d": {"electrons_per_atom": 2.4, "centre_eV": -1.66, "lower_mark_eV": -5.6, "upper_mark_eV": -0.2}, "La 4f": {"electrons_per_atom": 0.1, "centre_eV": -1.19, "lower_mark_eV": -3.6, "upper_mark_eV": -0.1}, "Ga 4s": {"electrons_per_atom": 1.5, "centre_eV": -6.25, "lower_mark_eV": -7.5, "upper_mark_eV": -2.7}, "Ga 4p": {"electrons_per_atom": 3.4, "centre_eV": -1.9, "lower_mark_eV": -4.0, "upper_mark_eV": -0.4}}, "states_at_the_fermi_level_per_eV_per_atom": 0.53, "mean_states_per_eV_per_atom_in_ranges_from_the_fermi_level": {"−1.5 to 0 eV": 0.53, "−0.3 to 0 eV": 0.54, "0 to 0.3 eV": 0.48, "0 to 1.5 eV": 0.43}, "shares_at_the_fermi_level_percent": {"Ga 4p": 35, "La 5d": 33, "La 4f": 3, "Ga 4s": 2, "the rest": 27}, "states_at_the_fermi_level_per_eV_per_atom_of_its_element": {"La 5d": 1.21, "La 4f": 0.1, "Ga 4s": 0.041, "Ga 4p": 0.65}}, "structure": {"cell": {"a": 8.482, "c": 4.433}, "sites": [["La", "2a", 0, 0, 0], ["Mg", "8i", 0.1646, 0.5919, 0], ["Ga", "4f", 0.2916, 0.2916, 0]], "relaxed_in": "r²SCAN", "starting_structure": "a calculated one from the Alexandria database"}, "ground_state": {"method": "r²SCAN", "program": "our DFT code", "energy_above_hull_meV_per_atom": 37, "magnetic_order": "none"}, "notes_on_the_results": {"notes": ["Within 1.5 eV of the Fermi level the density of states, per eV and atom and averaged over about 0.1 eV, is highest (0.71) at the upper end of that range. Within 1.5 eV of the Fermi level it is lowest (0.29) at +0.60 eV.", "The remaining notes are on the crystal's structure and ground state.", "Another structure of this formula, one from Alexandria in space group Cmmm, lies 31 meV per atom below the crystal."]}, "run_times": {"this_property": ["Our DFT code, r²SCAN single point with density of states (14 atoms, 200 k-points, 960-point k-mesh for the density of states): 22 s on 16 vCPUs (AMD EPYC)."]}}